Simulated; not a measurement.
{"formula": "LaTa3O9", "space_group": "P2_1/m", "property": "relaxed structure and formation energy", "method": {"name": "r²SCAN", "program": "dft", "known_error": "On oxides and halides in our tests, it missed measured formation enthalpies by 0.07 eV per atom and volumes by 1% on average. Its competing phases and elements may have used one too. Put on one zero, their energies agreed within 0.13 meV per atom in nine of ten, but about one magnetic run in fifty ended in another state."}, "notes": ["The values with spin–orbit coupling rest on a further run, with no atom moved. All the others leave it out.", "The hull is built from a list of measured and predicted phases of these elements, in the same method. Most of those were relaxed by a learned potential and then loosely by DFT, which in a few left the potential's cell as it was.", "In our tests the cohesive energies of 22 transition metals missed by 0.4 eV per atom on average, and a compound carries its elements' errors in proportion.", "A label such as Ta1 counts that element's sites, in the structure's order.", "The formation energy is relative to double hcp La, bcc Ta and O₂ molecules.", "In a wide-gap oxide of Ti, V, Nb, Ta, Mo or W, the gap in r²SCAN is typically 0 to 15% below the measured edge of absorption, by our tests."], "caution": "Some of these results are doubtful; see the notes after them.", "values": {"formation_energy_eV_per_atom": -3.315, "energy_above_hull_meV_per_atom": 0, "cohesive_energy_eV_per_atom": 7.42, "band_gap_eV": 3.67, "gap_is_direct": false, "least_direct_gap_eV": 3.76, "density_g_per_cm3": 8.01, "volume_Å3_per_atom": 13.17, "magnetic_order": "none", "formation_energy_with_spin_orbit_eV_per_atom": -3.312, "band_gap_with_spin_orbit_eV": 3.63, "least_direct_gap_with_spin_orbit_eV": 3.72, "dimensions_of_bonding": 3, "is_polar": false, "nearest_neighbours_Å": {"Ta–O": 1.85, "La–O": 2.49}, "neighbours": {"La": "8 O at 2.49 to 2.58 Å [1 more O at 3.32 Å]", "Ta1 and Ta2": "6 O at 1.85 to 2.19 Å [TaO₆ octahedron, uneven bonds, angles 77 to 106°]", "O1 and O6": "2 Ta at 1.85 to 1.99 Å (152 to 154° apart)", "O2, O3 and O4": "2 Ta at 1.96 to 2.01 Å (135 to 155° apart) and 1 La at 2.53 to 2.58 Å", "O5": "2 Ta at 2.02 and 2.19 Å (103° apart) and 2 La at 2.49 and 2.54 Å"}, "shortest_distances_of_other_pairs_Å": {"Ta–Ta": 3.31, "La–Ta": 3.54, "La–La": 3.97}, "lowest_mixture_of_other_formulas": [{"formula": "LaTa7O19", "space_group": "P-6c2", "share_of_atoms": 0.692, "formation_energy_eV_per_atom": -3.213, "structure_is_from": "the Materials Project"}, {"formula": "LaTaO4", "space_group": "P2_1/c", "share_of_atoms": 0.308, "formation_energy_eV_per_atom": -3.521, "structure_is_from": "the Materials Project"}], "energy_above_that_mixture_meV_per_atom": -8}, "measured": ["Measured on LaTa3O9 (perovskite): band gap 3.87 eV.", "Measured on LaTa3O9 (Pnma): volume 12.11 Å³/atom (diffraction)."], "structure": {"cell": {"a": 5.489, "b": 7.6, "c": 8.212, "beta": 92.32}, "sites": [["La", "2e", 0.0332, 0.25, 0.4348], ["Ta", "2a", 0, 0, 0], ["Ta", "4f", 0.4751, 0.0068, 0.6999], ["O", "2e", 0.0785, 0.25, 0.9875], ["O", "2e", 0.3637, 0.25, 0.6641], ["O", "2e", 0.449, 0.25, 0.3121], ["O", "4f", 0.1595, 0.5504, 0.7888], ["O", "4f", 0.27, 0.535, 0.4682], ["O", "4f", 0.3126, 0.5449, 0.1237]], "relaxed_in": "r²SCAN", "before_relaxation": {"source": "a calculated one from the Alexandria database", "space_group": "P2_1/m", "cell": {"a": 5.518, "b": 7.661, "c": 8.315, "beta": 92.34}, "sites": [["La", "2e", 0.0344, 0.25, 0.4343], ["Ta", "2a", 0, 0, 0], ["Ta", "4f", 0.4739, 0.0063, 0.6983], ["O", "2e", 0.0757, 0.25, 0.9852], ["O", "2e", 0.3633, 0.25, 0.6637], ["O", "2e", 0.446, 0.25, 0.3143], ["O", "4f", 0.1609, 0.5521, 0.7896], ["O", "4f", 0.2678, 0.5355, 0.4691], ["O", "4f", 0.3122, 0.5422, 0.1253]]}}, "notes_on_the_results": {"notes": ["A learned potential took the relaxation's first steps, and DFT finished it. Its relaxation looked for no distortion of lower symmetry, except any that an order of spins or orbitals brings. A separate calculation of its harmonic phonons, in the same method, gave an imaginary mode. That may mean that the crystal would distort at 0 K. These values are for the structure as given.", "Through its 8 O, La shares edges with 2 La and 6 Ta, and corners with 4 Ta. Through its 6 O, Ta1 shares corners with 2 La and 6 Ta (Ta–O–Ta 135 to 154°). Through its 6 O, Ta2 shares edges with 3 La and 1 Ta, and corners with 1 La and 4 Ta (Ta–O–Ta 135 to 155°).", "Another structure of this formula, a measured one (COD 1540895) in space group Pnma, lies 4 meV per atom above the crystal, which counts as a tie, and its volume is about 7% smaller.", "The relaxed crystal is itself among the listed phases, one built by analogy with a form of PrTa₃O₉.", "No moments survive from a start with parallel spins.", "The band gap is indirect, from a point near k = (0.18, 0.29, −0.15) to the zone-boundary point k = (0, 0, 0.5). The least direct gap lies at the zone-boundary point k = (0, 0, 0.5). Here k is in the reciprocal axes of the conventional cell."]}, "run_times": {"relaxation_and_ground_state": ["The learned potential PET-MAD, first guess at the structure, which DFT may not use (26 atoms): 21 s on 4 vCPUs (AMD EPYC).", "r²SCAN single point, 2 runs (26 atoms, 24 k-points): 11 s and 20 s (spin-polarised) on 4 vCPUs (AMD EPYC).", "r²SCAN single point (26 atoms, 112 k-points): 10 s on 16 vCPUs (AMD EPYC).", "r²SCAN relaxation (26 atoms, 24 k-points, 6 steps): 9 s on 16 vCPUs (AMD EPYC).", "r²SCAN single point with band energies, 2 runs (26 atoms, 24 k-points): 8 s (bands at 20 k-points) and 13 s (bands at 75 k-points) on 16 vCPUs (AMD EPYC).", "r²SCAN+SOC single point with band energies (26 atoms, 24 k-points, bands at 14 k-points): 57 s on 16 vCPUs (AMD EPYC).", "Together these used 29 vCPU-minutes."]}}